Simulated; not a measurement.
{"property": "core-level binding energies and their shifts (XPS)", "surface": "hydroxylated α-Al₂O₃(0001), with 15.3 bridging OH per nm²", "species": "What this step leaves on the surface.", "step": "Later ligand exchange, on hydroxylated α-Al₂O₃(0001), with 15.3 bridging OH per nm²: first ZrCl₄ binds at O–H and loses Cl as HCl; then the grafted group loses Cl as HCl to another O–H; and in this step the grafted group loses Cl as HCl to another O–H", "equation": "O–H* + (O)₂ZrCl₂* → (O)₃ZrCl* + HCl", "notation": "A star marks what is bound to the surface. The atoms before a grafted atom count the surface's hydrogens that its ligands have taken, and it may be bonded to more.", "molecules": ["ZrCl₄, zirconium tetrachloride", "HCl, hydrogen chloride"], "structure_from": "r²SCAN+rVV10 in our DFT code relaxed it, after a search with a learned potential. In that functional the step's energy is +1.59 eV, where a negative one is downhill. That doesn't show that the step occurs, and the product may have lower forms.", "series": ["Core levels after a step on several surfaces: first ZrCl₄ binds at X–H and loses Cl as HCl; then the grafted group loses Cl as HCl to another X–H; and in this step the grafted group loses Cl as HCl to another X–H, changing the surface", "Core levels after a step on hydroxylated α-Al₂O₃(0001), with 15.3 bridging OH per nm²: first MCl₄ binds at O–H and loses Cl as HCl; then the grafted group loses Cl as HCl to another O–H; and in this step the grafted group loses Cl as HCl to another O–H, changing the central atom M", "Core levels after a step on hydroxylated α-Al₂O₃(0001), with 15.3 bridging OH per nm²: first ZrL₄ binds at O–H and loses L as HL; then the grafted group loses L as HL to another O–H; and in this step the grafted group loses L as HL to another O–H, changing the ligand L", "Core levels after a step on hydroxylated α-Al₂O₃(0001), with 15.3 bridging OH per nm²: ZrCl₄ loses one Cl after another, the first as it arrives from the gas, changing the number of ligands already lost"], "slab": "The slab was cut from the bulk crystal, with 4 Al–O₃–Al layers, of which the lowest is held. Each outer Al was replaced by three H. Its back is bare and relaxed. Here its cell has 49 Al, 84 O, 18 H, Zr and Cl in all, on 1.37 nm², which makes 0.73 of the added species per nm².", "definition": "A binding energy is the energy that takes one electron out of that atom's core shell, with the other electrons relaxed and the nuclei held, as in the main line of an X-ray photoelectron spectrum (XPS). It counts from the clean face's vacuum level, with the substrate's own lines held where they are on the clean face, as spectra are aligned in practice. A measured spectrum counts from the sample's Fermi level, and so lies several eV lower, so it's the distances between the lines here, the substrate's included, that compare with one. A shift is this line less the other, so that a positive one is a higher binding energy. Its initial-state part is the change in the depth of the shell's Kohn–Sham level without a hole, and its final-state part is the rest, which is negative where the hole is better screened. Satellites, multiplets and vibrations are left out.", "method": "Plane-wave PAW DFT in VASP 6.6.1, in r²SCAN, HSE06 and PBEsol, all on that one structure, with a cutoff of 450 eV, real-space projectors, Gaussian smearing of 0.05 eV, the Γ point, and the Coulomb kernel cut off across the vacuum. The PAW files are Al_GW, O, H, Zr_sv and Cl_GW. Each energy is the difference of two self-consistent total energies, with and without the hole (ΔSCF). The hole is spherical and has no spin, and the rest of the core is frozen. The runs have no spin. The electron leaves the slab. Our own classical correction turns the thin slab, with a hole in every cell, into a thick solid with one hole. It treats the hole as a charge in a layered dielectric (after Komsa and Pasquarello, Phys. Rev. Lett. 110, 095505, 2013), whose permittivity is the slab's own answer to a field in r²SCAN. With a hole the bands' fillings are held, with few or no empty bands, so VASP's warnings of too few bands and of their order are expected. The energy is minimised until a step gains under 3 meV, or for at most 16 steps (twice, if those still gain over 30), in PBEsol from the ground state's orbitals, and then in each other functional from the last one's. That aims at the state which grows out of the ground state, though where the hole pulls an empty level down, electrons can drift into it. Charges are Bader's, from critic2, and count the hole's own. They're only a rough guide to a shift, since a hole makes its atom's basin swell, and the border between two atoms of one element moves easily. So a species' gain of Bader electrons overstates what the hole draws from the slab, most of all where its atom is bonded to the surface. A bond here is a distance within about 0.4 Å of the sum of two covalent radii.", "scale": "The calculation gives only differences, so each functional is made to match one measured line of each element, which no shift depends on: Zr 3d5/2 at 178.8 eV from the Fermi level in zirconium (as given by the X-Ray Data Booklet), with HSE06 made to match r²SCAN on ZrCl4 gas instead; Cl 2p3/2 at 207.39 eV in HCl gas (as given by Beach, 1985); O 1s at 539.9 eV in H2O gas (as given by Ozaki et al., 2016); Al 2p3/2 at 72.7 eV from the Fermi level in aluminium (as given by Preobrajenski et al., 2021), with HSE06 made to match r²SCAN on AlCl3 gas instead. ", "known_errors": "Our lab check was on OH, water and small molecules on oxides, half of them on TiO₂. r²SCAN missed 14 measured shifts between two lines of one element in one sample by 0.30 eV on average, or 11% of their mean size (HSE06 by 0.31 eV and PBEsol by 0.29 eV), and by 1.1 at most, and had the right sign in 14 of the 14 of 0.2 eV or more. It missed 4 distances between lines of unlike elements by 0.34 eV on average, or 0.16% (HSE06 by 0.26 eV and PBEsol by 0.53 eV), and by 0.5 at most. That met our own marks. It had no case like this one, with such a species on this sort of substrate, so these values' errors may be larger. A transition metal's own line in a compound is less sure: r²SCAN missed 6 measured shifts of Ti, Cr, Fe and Co between gases by 0.45 eV on average, or 18% (HSE06 by 0.30 eV). The scale of Zr and Al is set in a metallic crystal, and carries over to other materials less well. On such scales r²SCAN's binding energies of gases were off from measurements by -0.1 to +0.1 eV for Sn, -1.2 to -0.3 eV for Ti, -1.1 to -0.3 eV for Cr, +0.3 to +0.4 eV for Fe and +0.2 to +0.9 eV for Co (at most 0.3%), and no other element was tested. A distance between such a line and another element's has that error too, and shifts between like compounds should be surer. On the molecules by which we chose the PAW files, r²SCAN's shifts differed on average from those of all-electron PySCF, whose whole core relaxes, by 0.05 eV for Zr (2%; 4 molecules; 0.05 eV in the final-state part alone), 0.09 eV for Cl (3%; 7 molecules; 0.03 eV in the final-state part alone), 0.03 eV for O (2%; 8 molecules; 0.05 eV in the final-state part alone) and 0.15 eV for Al (6%; 6 molecules; 0.09 eV in the final-state part alone). In tests on a few insulators and semiconductors, a line moved by 0.03 eV on average and 0.16 at most with the holes twice as far apart, at the same coverage (21 holes, in PBEsol); by 0.03 eV on average and 0.10 at most with a thicker slab (9 holes, in PBEsol); by 0.01 eV on average and 0.08 at most with a finer k-mesh (15 holes, in PBEsol); by 0.03 eV on average and 0.13 at most with a cutoff of 600 eV and exact projectors (9 holes, in r²SCAN). Between our thin slabs of one compound, the distance of the substrate's own lines from each other varies by up to about 0.4 eV (0.7 in SrTiO₃). No shift of a surface species from a free molecule was checked against measurements, and such a one also has the error of the face's vacuum level. The lines are for this coverage, and include the field of the species in the other cells. In three PBEsol tests outside metals, a quarter of the coverage moved a line by 0.14 to 0.37 eV, or 14 to 27% of the species' change to the vacuum level. A line also depends on its structure: bonds 0.02 Å shorter moved one molecule's Hf 4f by 0.22 eV.", "doubts_on_the_structure": ["Each line's atom is described by its bonds in the structure that was used."], "substrate": {"about": "Its own lines are of a hole on one atom near the clean slab's middle, which is only 4 Å under its outermost atoms, moved by their initial-state shifts to the mean of that element's atoms there.", "binding_energy_eV": {"Al 2p3/2": {"r²SCAN": 77.52, "HSE06": 77.42, "PBEsol": 77.28}, "O 1s": {"r²SCAN": 534.24, "HSE06": 534.16, "PBEsol": 534.34}}, "standard_deviation_of_those_atoms'_levels_in_r²SCAN_eV": {"Al": 0.13, "O": 0.04}, "electronic_permittivity_in_the_slab's_middle_in_r²SCAN": 3.1, "change_of_the_vacuum_level_from_the_clean_face's_in_r²SCAN_eV": 0.99}, "lines": [{"line": "Zr 3d5/2", "atom": "Zr1", "which_is": "Zr in ClZr, bonded to Cl, and to 3 O of the surface", "atoms_like_it_with_itself": 1, "bond_lengths_ang": {"Cl": [2.43], "surface O": [1.91, 1.93, 1.93]}, "height_over_the_clean_face's_outermost_heavy_atom_ang": 0.9, "binding_energy_eV": {"r²SCAN": 185.47, "HSE06": 185.49, "PBEsol": 185.13}, "shifts": [{"from": "free ZrCl4's Zr bonded to 4 Cl", "eV": {"r²SCAN": -3.88, "HSE06": -3.87, "PBEsol": -3.82}, "initial-state_part_in_r²SCAN_eV": -3.28, "final-state_part_in_r²SCAN_eV": -0.6}], "in_r²SCAN": {"bader_charge_without_and_with_the_hole_e": [2.53, 2.57], "species'_gain_of_bader_electrons_with_the_hole": 0.73, "correction_for_the_hole's_images_already_included_eV": 2.29}}, {"line": "Cl 2p3/2", "atom": "Cl2", "which_is": "Cl in ClZr, bonded to Zr", "atoms_like_it_with_itself": 1, "bond_lengths_ang": {"Zr": [2.43]}, "height_over_the_clean_face's_outermost_heavy_atom_ang": 3.3, "binding_energy_eV": {"r²SCAN": 202.83, "HSE06": 202.89, "PBEsol": 202.82}, "shifts": [{"from": "free ZrCl4's Cl bonded to Zr", "eV": {"r²SCAN": -3.16, "HSE06": -3.13, "PBEsol": -3.18}, "initial-state_part_in_r²SCAN_eV": -2.56, "final-state_part_in_r²SCAN_eV": -0.6}], "in_r²SCAN": {"bader_charge_without_and_with_the_hole_e": [-0.73, 0.07], "species'_gain_of_bader_electrons_with_the_hole": 0.27, "correction_for_the_hole's_images_already_included_eV": 2.59}}, {"line": "O 1s", "atom": "O3", "which_is": "surface O bonded to 2 Al, and to Zr of the species", "atoms_like_it_with_itself": 3, "bond_lengths_ang": {"Al": [1.82, 1.94], "species Zr": [1.93]}, "height_over_the_clean_face's_outermost_heavy_atom_ang": 0.0, "binding_energy_eV": {"r²SCAN": 534.27, "HSE06": 534.23, "PBEsol": 534.39}, "shifts": [{"from": "the substrate's own line", "eV": {"r²SCAN": 0.03, "HSE06": 0.07, "PBEsol": 0.05}, "initial-state_part_in_r²SCAN_eV": 0.19, "final-state_part_in_r²SCAN_eV": -0.16}], "in_r²SCAN": {"bader_charge_without_and_with_the_hole_e": [-1.44, -0.86], "range_of_the_like_atoms'_initial-state_shifts_from_this_one_eV": [-0.09, 0.04], "correction_for_the_hole's_images_already_included_eV": 2.22}}], "agreement_of_the_functionals": {"shifts_whose_sign_they_agree_on": 2, "shifts_whose_sign_they_disagree_on": 0, "other_shifts_within_0.1_eV_of_zero_in_one_or_more": 1, "their_mean_span": "0.05 eV, or 2% of the shifts' mean size"}, "clean_face's_top_atoms'_binding_energies_in_r²SCAN_eV": ["O bonded to H and 2 Al, 0.0 Å deep: 535.89", "O bonded to 4 Al, 2.2 Å deep: 534.48"], "structure": {"about": "In Å, with z along the outward normal. The atoms with lines are numbered, and the rest of the species and the slab's nearest atoms follow.", "cell_ang": [[12.576, 0.0, 0.0], [-6.288, 10.891, 0.0], [0.0, 0.0, 20.0]], "atoms": ["Zr1 0.00 0.00 0.00", "Cl2 -0.05 -0.15 2.42", "O3 1.59 -0.64 -0.88", "Al 2.69 0.48 -1.80", "O -0.26 1.67 -0.91", "O -1.30 -1.13 -0.88", "Al 1.83 -2.13 -2.11", "H 0.95 -3.00 -0.04", "O 3.18 -2.68 -0.90", "O 2.98 -0.97 -3.06", "O 0.64 -3.09 -0.94", "H 3.90 -2.03 -0.82", "O 1.32 0.96 -3.05", "O 4.22 0.00 -0.98", "O 2.28 1.98 -0.89", "O 0.23 -1.69 -3.04", "H 4.37 0.16 -0.05", "O -2.79 0.91 -0.84", "Al -1.75 2.04 -1.84", "Al -0.90 -2.64 -1.80", "Al 0.02 -0.05 -3.90", "O -1.50 0.58 -3.05", "Al 0.93 2.59 -2.08", "Al -2.68 -0.57 -2.11", "H 3.01 2.62 -0.79"]}, "run_times": ["the ground state of a slab in VASP, in PBEsol and then r²SCAN and then HSE06, with its answer to a field (153 atoms): 1,385 s on 16 vCPUs (Intel Xeon).", "a core hole of a slab in VASP, in PBEsol and then r²SCAN and then HSE06, 3 runs (153 atoms): 760 to 1,060 s each on 16 vCPUs (Intel Xeon)."]}